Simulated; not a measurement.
{"material": "amorphous In₁₄Sb₁₀Te₇₆", "nominal_atomic_percent": {"In": 14.0, "Sb": 10.0, "Te": 76.0}, "how_its_cells_were_made": "A learned potential (a NEP) cooled 6 melts of about 100 atoms (starting temperature 1200 K) at 0.7 K/ps, under 0.3 GPa, and another, PET-MAD, annealed them. VASP, in r²SCAN+rVV10 without spin, then relaxed each glass's atoms and volume at 0 K. The melts were cooled under a load, which was chosen to bring six trial glasses near their measured densities. So fast a quench leaves more disorder than a real glass has, and the composition may really crystallise or unmix.", "cell": "Number 3 of 6. One cell's values scatter about the glass's.", "atoms_in_the_cell": {"In": 14, "Sb": 10, "Te": 76}, "structure": {"method": "A learned potential's quench, last relaxed in r²SCAN+rVV10 by our DFT code.", "cubic_cell_side_angstrom": 15.317, "positions_angstrom": {"In": [[3.68, 8.94, 9.18], [1.18, 14.63, 4.36], [14.13, 8.87, 4.02], [3.2, 8.33, 5.18], [14.09, 13.31, 2.02], [2.07, 8.06, 0.84], [3.24, 12.33, 7.0], [12.27, 14.44, 5.02], [11.8, 9.27, 11.15], [0.77, 11.86, 14.02], [6.92, 4.4, 12.75], [14.32, 0.86, 8.44], [5.65, 14.54, 10.9], [7.9, 1.77, 8.9]], "Sb": [[5.99, 14.61, 5.57], [9.56, 2.65, 15.23], [7.6, 8.56, 11.21], [10.66, 6.26, 2.66], [8.41, 3.02, 4.7], [11.18, 14.48, 11.03], [14.17, 2.59, 12.12], [5.79, 5.86, 1.58], [8.74, 13.89, 1.54], [4.5, 10.7, 12.63]], "Te": [[5.36, 2.81, 8.4], [11.47, 9.06, 4.85], [12.35, 5.43, 9.87], [0.25, 4.84, 7.57], [9.72, 11.28, 10.91], [13.14, 1.3, 14.4], [7.5, 1.31, 1.33], [0.72, 10.12, 2.45], [2.7, 8.26, 11.75], [2.71, 4.2, 14.39], [8.45, 12.82, 13.99], [4.41, 1.79, 11.11], [3.67, 10.97, 4.23], [5.68, 13.35, 13.54], [1.81, 14.48, 13.51], [3.49, 12.8, 10.09], [12.43, 5.29, 4.75], [11.62, 11.65, 14.01], [12.66, 4.96, 12.66], [9.9, 2.56, 7.05], [0.58, 8.4, 6.3], [13.09, 9.64, 8.68], [5.83, 10.69, 9.87], [3.15, 6.56, 2.96], [0.54, 6.16, 14.63], [2.25, 5.6, 11.01], [9.55, 5.49, 9.91], [6.4, 9.1, 14.07], [10.31, 9.19, 14.82], [4.94, 14.5, 2.93], [12.43, 7.06, 0.58], [8.98, 2.89, 11.36], [8.32, 5.2, 15.08], [6.9, 7.51, 4.76], [8.78, 14.59, 4.6], [5.81, 11.58, 6.03], [13.24, 14.2, 13.01], [12.07, 15.18, 2.3], [1.88, 2.08, 0.81], [11.19, 3.47, 2.15], [7.65, 14.3, 8.99], [6.47, 12.34, 2.1], [1.46, 10.47, 8.1], [13.82, 4.52, 0.72], [14.9, 6.13, 3.91], [5.76, 2.55, 5.54], [12.19, 1.77, 10.2], [0.03, 6.69, 9.77], [13.17, 1.84, 5.97], [1.23, 14.47, 10.82], [10.06, 7.37, 12.53], [2.05, 3.42, 5.09], [1.42, 14.2, 1.6], [3.58, 2.34, 2.96], [1.09, 2.65, 9.05], [4.47, 7.07, 7.31], [14.49, 12.66, 4.83], [9.53, 10.69, 8.22], [9.69, 10.94, 2.31], [8.77, 5.67, 5.68], [6.16, 6.14, 10.7], [10.05, 12.04, 4.82], [2.72, 15.03, 6.62], [13.76, 13.42, 8.65], [8.57, 8.08, 8.42], [3.01, 10.64, 15.26], [9.08, 0.12, 12.79], [11.26, 13.95, 7.63], [4.67, 6.8, 14.44], [13.87, 10.96, 0.45], [15.21, 1.95, 4.04], [14.21, 8.67, 12.51], [15.15, 11.09, 11.52], [7.25, 8.2, 2.11], [5.27, 2.33, 13.73], [12.33, 7.49, 7.12]]}}, "density": {"method": "The volume that VASP's r²SCAN+rVV10 gave after the learned potential's quench.", "known_error": "It was about 4% under the measured density in 32 chalcogenide glasses and films.", "g_per_cm3": 5.79}, "thermal_conductivity": {"method": "Calculated by the harmonic theory of Allen and Feldman, in r²SCAN+rVV10 without spin, by our plane-wave PAW DFT code. That relaxed the cell's atoms again at its volume, to 0.003 eV/Å, and found its force constants by perturbation theory, at 300 eV and Γ. They were interpolated to 4×4×4 wavevectors, with the long-ranged forces of the Born charges. A mode's diffusivity sums its couplings to the others by the heat flux, and we gave that sum's delta function a Gaussian's standard deviation of 0.26 meV, which is four spacings of the lower half of the modes. The modes have Bose–Einstein statistics, and the structure is frozen at every temperature. Anharmonicity, the long free paths of sound waves, any electrons' heat and a film's interfaces are left out.", "known_error": "It usually reads low, and it failed its check on changes. For about 35 chalcogenide glasses and films at room temperature, it gave a median of about 0.75 of the measured value, and 0.6 to 1.15 for eight in ten. Most bulk selenides read about 0.7, as did Ge₂Sb₂Te₅, the best-measured film, while one laboratory's films and two Te-rich glasses mostly read high. It followed the changes among bulk Ge–Ga–Se glasses, but among like tellurides it did worse than assuming none. Other temperatures are unchecked, and many such glasses soften or crystallise below 600 K.", "cautions": ["Some of these results are doubtful; see the notes after them."], "at_300_k_w_per_m_k": 0.144, "along_x_y_and_z_at_300_k_w_per_m_k": [0.138, 0.138, 0.156], "by_temperature_w_per_m_k": {"100 K": 0.136, "150 K": 0.141, "200 K": 0.143, "250 K": 0.143, "300 K": 0.144, "400 K": 0.144, "500 K": 0.145, "600 K": 0.145}, "notes_on_the_results": {"cautions": ["In this cell, some interpolated modes away from Γ are imaginary, and are left out."]}}, "dielectric_response": {"method": "Perturbation theory in r²SCAN+rVV10 by our DFT code, on one shifted k-point, with the ions' part from the harmonic modes at Γ. One soft mode can dominate that part in a cell.", "known_error": "These weren't checked against measurements, and defect levels in a quenched cell's gap can inflate them. In 99 chalcogenide cells the electronic constant was a median 6% above that of a method in VASP, and the static one 9%. In this cell, the program warned that the k-points may be too few for this response.", "electronic_dielectric_constant": 17.5, "static_dielectric_constant": 40.6, "mean_born_charges_e": {"In": 2.82, "Sb": 3.09, "Te": -0.93}}, "run_times": ["r²SCAN+rVV10 relaxation, perturbation theory with a field and Allen–Feldman sums in our DFT code (100 atoms): 3,585 s on 16 vCPUs (AMD EPYC)."]}